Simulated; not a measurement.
{"formula": "Ba3Pt3Sn", "space_group": "Cmcm", "property": "electric field gradients and quadrupole couplings", "method": {"name": "r²SCAN", "program": "dft", "known_error": "These runs use's own PAW data, which differ from the ground state's."}, "notes": ["The gradients are for atoms at rest. Vzz is the tensor's principal value of largest size. A coupling is the size of eQVzz/h, for the isotope's tabulated quadrupole moment Q (Stone, IAEA, INDC(NDS)-0833, 2021). A site's number counts its element's sites in the structure's order.", "Spin–orbit coupling is left out, which can move the gradients at and beside Pt and Sn. In our tests it moved some heavy elements' by next to nothing, and Bi's in Bi₂Se₃ by over half."], "caution": "Some of these results are doubtful; see the notes after them.", "structure": {"cell": {"a": 4.618, "b": 11.592, "c": 14.981}, "sites": [["Ba", "4c", 0, 0.0101, 0.25], ["Ba", "8f", 0, 0.2766, 0.6055], ["Pt", "4c", 0, 0.329, 0.25], ["Pt", "8f", 0, 0.4306, 0.0853], ["Sn", "4a", 0, 0, 0]], "relaxed_in": "r²SCAN", "starting_structure": "a calculated one from the Alexandria database"}, "values": {"sites": {"Ba1": {"Vzz_1e21_V_per_m2": -7.54, "asymmetry": 0.7, "isotope": "137Ba", "quadrupole_coupling_size_MHz": 43.0, "highest_NQR_line_MHz": 23.2}, "Ba2": {"Vzz_1e21_V_per_m2": 15.2, "asymmetry": 0.7, "isotope": "137Ba", "quadrupole_coupling_size_MHz": 86.9, "highest_NQR_line_MHz": 46.9}, "Pt1": {"Vzz_1e21_V_per_m2": -40.6, "asymmetry": 0.43, "Vzz_axis": "along c"}, "Pt2": {"Vzz_1e21_V_per_m2": 23.1, "asymmetry": 0.63, "Vzz_axis": "at 85° to its shortest bond (to Pt)"}, "Sn": {"Vzz_1e21_V_per_m2": -4.83, "asymmetry": 0.64}}}, "ground_state": {"method": "r²SCAN", "program": "dft", "energy_above_hull_meV_per_atom": 89, "magnetic_order": "none"}, "notes_on_the_results": {"notes": ["By Löwdin's projections in the DFT code, Pt1's d orbitals hold 9.13 electrons, and dxy + dx²−y² − (dxz + dyz)/2 − dz² is +0.10, with z along the axis of Vzz; Pt2's d orbitals hold 9.13 electrons, and dxy + dx²−y² − (dxz + dyz)/2 − dz² is −0.12, with z along the axis of Vzz. These counts move charge from anions to cations, so they compare only between sites with like neighbours, and to about 0.03 electron. A positive imbalance makes Vzz more positive, but uneven p orbitals, which aren't counted, often outweigh it.", "The gradient at Pt1 and Pt2 is what is left of large parts that cancel.", "At Ba1, Ba2 and Sn, a coarser mesh of k-points may change the gradient by up to a quarter, or by 0.04 × 10²¹ V/m² where it is small.", "We haven't compared a gradient at Pt1 and Pt2 with measurement, so the known error doesn't cover it."]}, "run_times": {"this_property": ["r²SCAN single point with electric field gradients (14 atoms, 480 k-points): 2.2 min on 4 vCPUs (Intel Xeon).", "r²SCAN single point with electric field gradients on a coarser k-mesh as a check (14 atoms, 288 k-points): 2.0 min on 4 vCPUs (Intel Xeon).", "r²SCAN single point (14 atoms, 288 k-points): 32 s on 16 vCPUs (Intel Xeon).", "Together these used 26 vCPU-minutes."]}}